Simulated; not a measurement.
{"material": "Pb(111) on Sn-ended Zr₂SnC(0001) (211 MAX structure)", "family": "metal films on conducting carbides and nitrides", "design": {"metal": "Pb(111)", "substrate": "Zr2SnC(0001):Sn"}, "interface": "Pb(111) on Sn-ended Zr₂SnC(0001) (211 MAX structure)", "metal_structure": "fcc", "model": "A clean film on a clean face, at 0 K. It is strained to a common cell with at least six of its atoms to a layer, and never to a smaller one or a multiple of that, even where the two lattices match, so it usually meets the face at many different sites. The work of adhesion is the work to part them, or twice the metal's surface energy if that is less. The contact angle follows from it by the Young–Dupré equation.", "method": "r²SCAN+rVV10 with PAW, in the DFT code. The learned potential PET-MAD searched for the face's reconstruction and the film's placing, and DFT relaxed the lowest that it found, with the ceramic's lower half held and the film's outer layers rigid. There is no dipole correction. The metal's surface energy is for the film's own strain, by r²SCAN+rVV10, with its own PAW datasets and a smooth cutoff centred on 330 eV. The crystal was strained in the plane as the film is, and its planes' spacing was relaxed. A slab of eight such planes, with one cell in the plane and so no room to reconstruct, was relaxed, and counted from that crystal. With no strain that method gives 0.45 J/m², against 0.47 at 450 eV in the DFT code. Each material's crystal and the ceramic's surface energy were calculated once beforehand, and aren't among this design's timed runs. The crystals are from the DFT code, and a surface energy whose method isn't given above is from the DFT code.", "check_against_measurements": {"summary": "The work of adhesion was compared with published wetting, mostly read at second hand (Samsonov 1980, Xiao 1996, Nicholas 1998, Frage 2002, and others). Nearly all is of liquid drops, whose works were divided by 0.78, the median ratio of the liquids' measured tensions to the calculated surface energies. Only six pairs on these crystals were scored, too few for a verdict. Changes between Ag, Cu, Co and Ni on TiN were 0.89 J/m² off, against 1.68 for predicting none. The one change of substrate was 2.7 J/m² off, against a single doubtful angle for Co on ZrN, so the least change is supported only for a change of metal. On TiN and TiC, Ag, Cu, Co and Sn came out 0.5 to 1.2 J/m² too high. Pairs that reacted in the laboratory or were disputed were left out, though some are allowed here, such as Co on TiC. The angle was not scored, and the height is unchecked. Those six are all on the rock salt structure. Two that were found later, Cu on Mo₂C and Ag on Ti₂SnC, were missed by 0.1 and 0.2 J/m². The second was calculated to wet fully, so its value is just twice silver's surface energy. The other structures are unchecked, as are films of Sb, Bi and compounds.", "properties": {"work of adhesion": {"bar": "missed, with an error in a change of 1.30 J/m² where at most 0.45 was allowed, on 4 independent changes where 8 were needed", "least_change_taken_as_resolved": "1.5 J/m²"}}}, "warnings": ["This face's ending names its highest atoms, or an ionic crystal's highest cation, which needn't make up its whole outer plane."], "caution": "Some of these results are doubtful; see the notes after them.", "work_of_adhesion_J_per_m2": 0.88, "work_to_part_J_per_m2": 1.49, "work_to_part_before_sides_relax_J_per_m2": 1.64, "work_to_part_by_PET_MAD_J_per_m2": 1.14, "given_back_as_sides_relax_J_per_m2": {"film": 0.1, "ceramic": 0.05}, "contact_angle_degrees": 0, "metal_surface_energy_J_per_m2": 0.44, "ceramic_surface_energy_mean_of_both_faces_J_per_m2": 2.14, "first_layer_above_highest_ceramic_atom_angstrom": 3.05, "first_layer_to_nearest_ceramic_atom": {"Pb–Sn": {"least_angstrom": 3.04, "mean_angstrom": 3.06, "film_atoms": 7, "film_atoms_near_the_least": 7, "near_means_within_angstrom": 0.35}, "Pb–Zr": {"least_angstrom": 5.79, "mean_angstrom": 5.83, "film_atoms": 7, "film_atoms_near_the_least": 7, "near_means_within_angstrom": 0.35}, "Pb–C": {"least_angstrom": 6.99, "mean_angstrom": 7.02, "film_atoms": 7, "film_atoms_near_the_least": 7, "near_means_within_angstrom": 0.35}}, "in_the_top_angstrom_of_a_cell_of_the_bare_face": "1 Sn", "area_angstrom2": 68.7, "film_principal_strains": [-0.0392, -0.0392], "angle_as_laid_between_film_shortest_in_plane_bond_and_face_shortest_repeat_degrees": 21.8, "k_mesh": [3, 3, 1], "crystals": ["Zr₂SnC is indexed in P63/mmc, with a = 3.366 Å, c = 14.620 Å, as DFT relaxed it. It started from the Materials Project's entry mp-4613, which PET-MAD relaxed first."], "registry": "Every atom of the first layer ends atop one Sn of the ceramic, within 0.05 Å sideways.", "structure_relaxed_by_PET_MAD": {"cell_angstrom": [[-1.683, 8.744, 0.0], [-8.414, 2.915, 0.0], [0.0, 0.0, 35.398]], "elements": ["Sn", "Sn", "Sn", "Sn", "Sn", "Sn", "Sn", "Zr", "Zr", "Zr", "Zr", "Zr", "Zr", "Zr", "C", "C", "C", "C", "C", "C", "C", "Zr", "Zr", "Zr", "Zr", "Zr", "Zr", "Zr", "Sn", "Sn", "Sn", "Sn", "Sn", "Sn", "Sn", "Zr", "Zr", "Zr", "Zr", "Zr", "Zr", "Zr", "C", "C", "C", "C", "C", "C", "C", "Zr", "Zr", "Zr", "Zr", "Zr", "Zr", "Zr", "Pb", "Pb", "Pb", "Pb", "Pb", "Pb", "Pb", "Pb", "Pb", "Pb", "Pb", "Pb", "Pb", "Pb", "Pb", "Pb", "Pb", "Pb", "Pb", "Pb", "Pb", "Pb", "Pb", "Pb", "Pb", "Pb", "Pb", "Pb"], "positions_angstrom": [[-3.374, 3.889, 17.75], [-8.437, 6.802, 17.752], [-1.7, 0.957, 17.738], [-6.744, 3.907, 17.739], [-1.673, 6.8, 17.742], [-6.733, 9.726, 17.758], [-5.055, 6.795, 17.755], [-1.689, 4.858, 15.32], [-6.738, 7.773, 15.324], [-8.422, 4.858, 15.322], [-5.053, 4.858, 15.32], [-8.418, 10.689, 15.322], [-3.372, 1.944, 15.32], [-3.372, 7.77, 15.322], [-8.419, 8.744, 14.073], [-5.055, 8.743, 14.073], [-6.738, 5.83, 14.074], [-3.371, 5.829, 14.071], [-5.054, 2.915, 14.072], [-1.689, 2.915, 14.072], [-1.689, 8.743, 14.074], [-3.371, 3.888, 12.822], [-8.419, 6.803, 12.824], [-1.689, 0.973, 12.824], [-6.738, 3.888, 12.824], [-1.689, 6.803, 12.823], [-6.737, 9.717, 12.823], [-5.055, 6.802, 12.824], [-1.683, 4.858, 10.399], [-6.731, 7.772, 10.399], [-8.414, 4.858, 10.399], [-5.048, 4.858, 10.399], [-8.414, 10.687, 10.399], [-3.366, 1.943, 10.399], [-3.366, 7.772, 10.399], [-3.367, 3.89, 7.977], [-8.415, 6.805, 7.977], [-1.684, 0.976, 7.977], [-6.732, 3.89, 7.977], [-1.684, 6.805, 7.977], [-6.732, 9.72, 7.977], [-5.05, 6.805, 7.977], [-8.415, 8.748, 6.723], [-5.05, 8.748, 6.723], [-6.732, 5.834, 6.723], [-3.367, 5.834, 6.723], [-5.05, 2.919, 6.723], [-1.684, 2.919, 6.723], [-0.002, 0.004, 6.723], [-1.684, 4.862, 5.5], [-6.733, 7.777, 5.5], [-8.415, 4.862, 5.5], [-5.05, 4.862, 5.5], [-8.415, 10.691, 5.5], [-3.367, 1.947, 5.5], [-3.367, 7.777, 5.5], [-16.852, 21.341, 20.785], [-13.486, 15.521, 20.771], [-11.832, 18.438, 20.738], [-11.787, 12.632, 20.728], [-18.516, 18.437, 20.771], [-16.845, 15.488, 20.727], [-15.172, 18.435, 20.779], [-16.695, 19.352, 24.025], [-14.532, 13.94, 24.014], [-14.056, 17.264, 24.023], [-13.571, 20.586, 24.016], [-11.413, 15.189, 24.013], [-19.328, 21.439, 24.014], [-17.188, 16.031, 24.015], [-17.931, 17.847, 27.038], [-17.45, 21.178, 27.038], [-15.287, 15.765, 27.038], [-14.806, 19.096, 27.038], [-12.643, 13.683, 27.038], [-12.162, 17.014, 27.038], [-9.998, 11.601, 27.038], [-15.527, 20.9, 29.898], [-13.364, 15.487, 29.898], [-12.883, 18.818, 29.898], [-10.719, 13.405, 29.898], [-18.652, 19.651, 29.898], [-16.489, 14.238, 29.898], [-16.008, 17.569, 29.898]]}, "structure_relaxed_by_DFT": {"cell_angstrom": [[-1.683, 8.744, 0.0], [-8.414, 2.915, 0.0], [0.0, 0.0, 35.398]], "elements": ["Sn", "Sn", "Sn", "Sn", "Sn", "Sn", "Sn", "Zr", "Zr", "Zr", "Zr", "Zr", "Zr", "Zr", "C", "C", "C", "C", "C", "C", "C", "Zr", "Zr", "Zr", "Zr", "Zr", "Zr", "Zr", "Sn", "Sn", "Sn", "Sn", "Sn", "Sn", "Sn", "Zr", "Zr", "Zr", "Zr", "Zr", "Zr", "Zr", "C", "C", "C", "C", "C", "C", "C", "Zr", "Zr", "Zr", "Zr", "Zr", "Zr", "Zr", "Pb", "Pb", "Pb", "Pb", "Pb", "Pb", "Pb", "Pb", "Pb", "Pb", "Pb", "Pb", "Pb", "Pb", "Pb", "Pb", "Pb", "Pb", "Pb", "Pb", "Pb", "Pb", "Pb", "Pb", "Pb", "Pb", "Pb", "Pb"], "positions_angstrom": [[-3.367, 3.888, 17.756], [-8.421, 6.808, 17.749], [-1.692, 0.963, 17.741], [-6.733, 3.898, 17.738], [-1.673, 6.796, 17.742], [-6.724, 9.718, 17.751], [-5.054, 6.798, 17.751], [-1.685, 4.857, 15.308], [-6.732, 7.773, 15.309], [-8.416, 4.86, 15.31], [-5.047, 4.86, 15.308], [-8.412, 10.687, 15.31], [-3.368, 1.946, 15.309], [-3.368, 7.771, 15.31], [-8.415, 8.744, 14.057], [-5.049, 8.745, 14.057], [-6.732, 5.83, 14.057], [-3.366, 5.83, 14.055], [-5.05, 2.916, 14.056], [-1.684, 2.915, 14.056], [-1.684, 8.745, 14.059], [-3.366, 3.887, 12.801], [-8.414, 6.802, 12.802], [-1.683, 0.972, 12.803], [-6.732, 3.887, 12.803], [-1.683, 6.802, 12.802], [-6.732, 9.716, 12.802], [-5.049, 6.802, 12.802], [-1.683, 4.858, 10.399], [-6.731, 7.772, 10.399], [-8.414, 4.858, 10.399], [-5.048, 4.858, 10.399], [-8.414, 10.687, 10.399], [-3.366, 1.943, 10.399], [-3.366, 7.772, 10.399], [-3.367, 3.89, 7.977], [-8.415, 6.805, 7.977], [-1.684, 0.976, 7.977], [-6.732, 3.89, 7.977], [-1.684, 6.805, 7.977], [-6.732, 9.72, 7.977], [-5.05, 6.805, 7.977], [-8.415, 8.748, 6.723], [-5.05, 8.748, 6.723], [-6.732, 5.834, 6.723], [-3.367, 5.834, 6.723], [-5.05, 2.919, 6.723], [-1.684, 2.919, 6.723], [-0.002, 0.004, 6.723], [-1.684, 4.862, 5.5], [-6.733, 7.777, 5.5], [-8.415, 4.862, 5.5], [-5.05, 4.862, 5.5], [-8.415, 10.691, 5.5], [-3.367, 1.947, 5.5], [-3.367, 7.777, 5.5], [-16.838, 21.365, 20.826], [-13.458, 15.54, 20.85], [-11.816, 18.464, 20.787], [-11.766, 12.658, 20.783], [-18.5, 18.464, 20.819], [-16.817, 15.519, 20.773], [-15.149, 18.46, 20.828], [-16.716, 19.365, 23.94], [-14.56, 13.952, 23.932], [-14.071, 17.288, 23.916], [-13.598, 20.617, 23.995], [-11.428, 15.2, 23.931], [-19.362, 21.44, 23.987], [-17.194, 16.037, 24.004], [-17.92, 17.839, 26.95], [-17.439, 21.17, 26.95], [-15.275, 15.757, 26.95], [-14.794, 19.088, 26.95], [-12.631, 13.675, 26.95], [-12.15, 17.006, 26.95], [-9.987, 11.593, 26.95], [-15.516, 20.892, 29.81], [-13.352, 15.479, 29.81], [-12.871, 18.81, 29.81], [-10.708, 13.397, 29.81], [-18.641, 19.643, 29.81], [-16.477, 14.23, 29.81], [-15.996, 17.561, 29.81]]}, "work_of_adhesion_is_capped": "The calculated work to part is larger than the metal's own work of cohesion, so the work of adhesion is the latter. The work to part is the interface's, and a margin of under about 0.1 J/m² doesn't settle which would break first.", "notes_on_the_results": {"warnings": ["The first layer's atoms have moved sideways against one another by 1.2 Å in rms, so that layer has turned or rearranged under the rest of the film, and the results are for that structure. In PET-MAD this placing takes 1.14 J/m² to part, against a median of 0.97 for all 16.", "To fit the cell, the film's area is reduced by over 5%. The metal's surface energy is that strained film's. The comparison with measurements used unstrained ones, so it doesn't test this one.", "The work to part, the contact angle and any cap on the work of adhesion are the strained film's too. A thick film or a drop would shed the strain, and its values would need a less strained cell."]}, "run_times": ["search of a film's placings with PET-MAD (84 atoms): 45 s on 16 vCPUs (Intel Xeon).", "r²SCAN+rVV10 relaxation of a slab, 5 runs (28 to 84 atoms): 25 to 137 s each on 16 vCPUs (AMD EPYC, Intel Xeon).", "r²SCAN+rVV10 relaxation of a joined cell (84 atoms): 111 s on 16 vCPUs (AMD EPYC).", "r²SCAN+rVV10 relaxation of a bare slab, 2 runs (56 atoms): 71 to 83 s each on 16 vCPUs (AMD EPYC).", "r²SCAN+rVV10 relaxation of a bare film in the DFT code, 2 runs (28 atoms): 48 to 121 s each on 16 vCPUs (AMD EPYC, Intel Xeon).", "r²SCAN+rVV10 relaxation of a metal's crystal and slab, 2 runs (8 atoms): 21 to 36 s each on 16 vCPUs (AMD EPYC, Intel Xeon)."]}